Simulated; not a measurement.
{"formula": "Ti5InAl4", "space_group": "P4/mmm", "property": "orbital make-up of the electronic states", "method": {"name": "r²SCAN, with Löwdin's projections of the states", "program": "our DFT code", "known_error": "In our tests on 61 crystals, our DFT code and VASP agreed within 0.05 eV on a centre and 1 point on a share nine times in ten, but another choice of orbitals often changes a share by 10 to 60% of itself, and typically moves a centre by 0.1 eV, or by 0.3 for an early metal's d and 0.7 for a metal's p."}, "notes": ["Our DFT code projects the states on free atoms' orbitals, made orthogonal by Löwdin's method, and our own script averages over energy, so counts and shares are approximate.", "A shell's centre is the mean energy of the middle 80% of its filled states, over all its element's atoms, and its marks are the means around their 10% and 90% points. Its count includes its share of the bonds, so a formally empty shell has one too.", "Energies are from the Fermi level, and states are counted down to −17 eV. A shell may have gaps between its marks, so its centre is a mean and needn't be a level. Weight in a distant band can pull a mark far out, and the centre too.", "Densities of states are of both spins, and are converged to about 5%, except beside narrow peaks and in dips. Those at the Fermi level are averaged over about 0.1 eV, so beside a steep edge they take in its tail.", "The rest of the states lies in shells that aren't named, such as most elements' outer s, or in no orbital, as between the atoms. Most metals' empty p shells aren't projected on, so their neighbours' counts and shares take in part of that weight.", "These states are calculated without spin–orbit coupling, which would split In 5p."], "structure": {"cell": {"a": 2.854, "c": 20.425}, "sites": [["Ti", "1a", 0, 0, 0], ["Ti", "2g", 0, 0, 0.1966], ["Ti", "2g", 0, 0, 0.389], ["In", "1d", 0.5, 0.5, 0.5], ["Al", "2h", 0.5, 0.5, 0.0981], ["Al", "2h", 0.5, 0.5, 0.2936]], "relaxed_in": "r²SCAN", "starting_structure": "a calculated one from the Alexandria database"}, "values": {"filled_shells": {"Ti 3d": {"electrons_per_atom": 3.0, "centre_eV": -1.35, "lower_mark_eV": -3.8, "upper_mark_eV": -0.2}, "In 5s": {"electrons_per_atom": 1.0, "centre_eV": -6.42, "lower_mark_eV": -9.5, "upper_mark_eV": -2.6}, "In 5p": {"electrons_per_atom": 2.4, "centre_eV": -3.32, "lower_mark_eV": -7.6, "upper_mark_eV": -1.0}, "Al 3p": {"electrons_per_atom": 2.4, "centre_eV": -2.96, "lower_mark_eV": -6.5, "upper_mark_eV": -0.9}}, "states_at_the_fermi_level_per_eV_per_atom": 0.79, "mean_states_per_eV_per_atom_in_ranges_from_the_fermi_level": {"−1.5 to 0 eV": 0.76, "−0.3 to 0 eV": 0.95, "0 to 0.3 eV": 0.72, "0 to 1.5 eV": 0.73}, "shares_at_the_fermi_level_percent": {"Ti 3d": 80, "Al 3p": 10, "In 5p": 3, "the rest": 7}, "states_at_the_fermi_level_per_eV_per_atom_of_its_element": {"Ti 3d": 1.26, "In 5s": 0.017, "In 5p": 0.22, "Al 3p": 0.19}}, "ground_state": {"method": "r²SCAN", "program": "our DFT code", "energy_above_hull_meV_per_atom": 6, "magnetic_order": "none"}, "notes_on_the_results": {"notes": ["Within 1.5 eV of the Fermi level the density of states, per eV and atom and averaged over about 0.1 eV, is highest (1.04) at −0.25 eV. Within 1.5 eV of the Fermi level it is lowest (0.49) at −1.15 eV."]}, "run_times": {"this_property": ["Our DFT code, r²SCAN single point with density of states (10 atoms, 432 k-points, 2,116-point k-mesh for the density of states): 19 s on 16 vCPUs (AMD EPYC)."]}}